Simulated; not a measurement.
{"material": "amorphous Si₅₁B₃₅La₁₄ oxide", "family": "silicate glasses and oxynitrides", "design": {"base": "Si", "second": "La", "second_percent": 14, "third": "B", "third_percent": 35, "fourth": null, "fourth_percent": 0, "nitrogen": 0}, "nominal_atomic_percent": {"B": 12.7, "La": 5.08, "O": 63.7, "Si": 18.51}, "method": "One cell of this glass, which learned potentials quenched from the melt and DFT then relaxed. One cell's values scatter about the glass's. Springs kept the hot anions from pairing. So fast a quench leaves more disorder than a real glass has, and the composition may really crystallise or unmix. VASP then calculated the cells in r²SCAN+rVV10 at one k-point, without spin. A cell counts as relaxed if no force is over 0.15 eV/Å. A learned potential proposes how the ions follow a strain or a field, and directions in which it slides are pinned. That can leave one cell's modulus a fifth too high. The moduli are Voigt's averages, an upper bound. Neighbours are counted within 1.32 times the cation's usual distance to its three nearest anions, and their means are over the cations. The mean bond length averages each kind of bond's median. The formation energy is from the elements' crystals and molecules, whose runs had their own cutoff and k-meshes, with no correction. The electrons' responses are plain r²SCAN's. The spectrum is of independent electrons on a finer mesh, with the empty bands raised by HSE06's shift. Tauc's line is fitted where α is 30,000 to 200,000 per cm, and no gap is given where it ends well below the cells' lowest transitions. The index is at 633 nm, from ε∞ in a finite field, with that spectrum's dispersion.", "check_against_measurements": {"summary": "Against measurements on dense films and bulk glasses of oxides and oxynitrides, this method's mean error, and its root-mean-square error in a change, were: density 1% low and 5% (45 cases); Young's modulus 18% low and 21% (29 cases); index 1% high and 3% (34 cases); dielectric constant κ 3% low and 37% (76 cases); Tauc gap 13% low and 23% (31 cases, and 1 with no value). Over amorphous materials of all sorts, they were 1% high and 2% for 50 bond lengths, and 1% high and 13% for 53 coordination numbers. No formation energy or thermal conductivity was compared.", "properties": {"density": {"bar": "met", "least_change_taken_as_resolved": "12%"}, "Young's modulus": {"bar": "missed, with an error in a change of 21% (23% among films), against a bar of 11% and 64% for predicting no change", "least_change_taken_as_resolved": "26%"}, "refractive index": {"bar": "missed, with an error in a change of 4.1% among films, against a bar of 3.5% and 19% for predicting no change", "least_change_taken_as_resolved": "7%"}, "dielectric constant κ": {"bar": "missed, with an error in a change of 37% (45% among films), against a bar of 15% and 90% for predicting no change", "least_change_taken_as_resolved": "57%"}, "Tauc gap": {"bar": "missed, with an error in a change of 23%, against a bar of 9% and 39% for predicting no change", "least_change_taken_as_resolved": "26%"}, "mean bond length": {"bar": "missed, with an error in a change of 2.7% among films, against a bar of 2% and 22% for predicting no change", "least_change_taken_as_resolved": "4%"}, "mean coordination number": {"bar": "missed, with an error in a change of 13% (15% among films), against a bar of 10% and 69% for predicting no change", "least_change_taken_as_resolved": "17%"}}}, "atoms_in_the_cell": {"B": 12, "La": 6, "O": 63, "Si": 18}, "density_g_per_cm3": 3.081, "youngs_modulus_gpa": 67.283, "mean_coordination": 4.139, "mean_bond_length_angstrom": 1.804, "formation_energy_ev_per_atom": -2.959, "bulk_modulus_gpa": 37.628, "shear_modulus_gpa": 27.989, "failures": [], "structure_from_the_learned_potential": {"cubic_cell_side_angstrom": 11.136, "positions_angstrom": {"B": [[0.243, 6.289, 0.06], [6.47, 11.124, 7.155], [1.242, 10.467, 0.066], [5.832, 8.629, 7.254], [2.702, 0.037, 3.504], [11.058, 9.166, 1.682], [10.091, 1.134, 7.806], [7.259, 6.328, 10.579], [4.299, 2.827, 10.024], [6.726, 0.424, 10.628], [1.306, 2.119, 3.657], [8.674, 1.548, 10.862]], "La": [[10.216, 4.07, 9.805], [9.492, 3.693, 2.391], [2.313, 3.883, 1.267], [5.28, 5.255, 1.725], [9.426, 7.096, 8.111], [1.592, 10.987, 6.579]], "O": [[2.919, 5.622, 2.873], [1.248, 2.113, 5.081], [9.113, 7.877, 4.657], [9.891, 1.915, 8.759], [0.305, 10.334, 10.188], [8.43, 5.573, 5.526], [1.167, 7.213, 0.559], [7.731, 10.929, 7.736], [0.801, 3.152, 2.953], [2.761, 10.904, 4.817], [6.7, 6.742, 3.859], [7.883, 10.875, 2.626], [6.428, 6.758, 0.27], [6.843, 3.494, 2.412], [0.98, 9.971, 1.309], [10.593, 3.995, 5.516], [0.039, 5.087, 0.723], [6.578, 10.323, 10.036], [3.294, 10.357, 2.6], [6.12, 1.28, 6.86], [4.488, 8.206, 3.797], [8.954, 5.831, 2.915], [3.358, 5.778, 0.217], [7.74, 0.776, 5.012], [1.325, 3.34, 10.067], [11.045, 8.603, 2.918], [9.805, 10.426, 4.332], [10.476, 0.365, 6.889], [5.696, 9.625, 2.061], [10.764, 6.507, 9.988], [4.447, 5.964, 5.0], [2.083, 7.088, 5.016], [9.054, 9.422, 9.496], [9.436, 4.801, 7.742], [6.246, 0.645, 0.719], [1.989, 1.124, 2.999], [5.634, 10.074, 7.025], [9.555, 1.706, 3.356], [8.203, 3.011, 6.27], [6.062, 7.925, 6.035], [4.286, 3.341, 2.787], [9.111, 2.722, 0.215], [4.371, 1.392, 9.92], [7.103, 8.421, 8.147], [5.613, 1.03, 3.106], [8.113, 5.841, 9.791], [2.405, 11.128, 10.965], [4.713, 8.082, 7.989], [2.845, 7.986, 9.869], [3.622, 8.151, 1.27], [0.221, 6.717, 6.994], [3.659, 3.418, 8.901], [9.971, 9.068, 0.839], [3.328, 10.276, 8.64], [4.628, 3.457, 11.125], [1.28, 3.411, 7.393], [6.027, 2.896, 4.814], [0.305, 8.897, 5.539], [2.134, 1.31, 8.581], [7.534, 1.403, 10.092], [2.155, 8.534, 7.289], [9.328, 0.365, 0.077], [2.147, 4.563, 5.229]], "Si": [[1.21, 7.664, 6.219], [5.683, 2.668, 3.22], [4.232, 9.069, 2.45], [2.901, 5.782, 4.455], [3.322, 8.63, 8.488], [2.112, 2.981, 8.724], [7.017, 2.032, 5.732], [9.158, 4.309, 6.252], [9.907, 10.097, 10.72], [8.31, 6.513, 4.177], [3.127, 0.438, 9.586], [2.767, 7.257, 0.208], [8.768, 0.422, 3.814], [6.352, 11.09, 2.161], [7.567, 9.791, 8.868], [10.309, 8.916, 4.322], [1.014, 3.595, 5.788], [5.409, 7.26, 4.75]]}}, "structure_relaxed_by_dft": {"cubic_cell_side_angstrom": 11.01, "positions_angstrom": {"B": [[0.334, 6.175, 0.118], [6.293, 11.004, 6.984], [1.383, 10.278, 0.123], [5.839, 8.46, 7.104], [2.429, 10.924, 3.408], [10.983, 9.131, 1.794], [9.833, 1.095, 7.815], [7.258, 6.784, 10.378], [4.599, 2.814, 9.546], [6.494, 0.378, 10.61], [1.271, 2.097, 3.712], [8.61, 1.625, 10.832]], "La": [[10.066, 4.177, 9.582], [9.484, 3.634, 2.444], [2.315, 4.035, 1.41], [5.967, 4.843, 0.997], [9.5, 7.282, 8.076], [1.527, 10.832, 6.564]], "O": [[2.683, 5.536, 2.993], [1.248, 2.022, 5.15], [8.892, 7.537, 4.318], [9.554, 2.1, 8.502], [0.424, 10.15, 10.126], [8.397, 5.064, 4.746], [1.439, 6.826, 0.657], [7.519, 10.944, 7.675], [0.824, 3.213, 3.1], [1.951, 10.383, 4.548], [6.408, 6.514, 3.694], [7.804, 10.976, 2.514], [6.313, 7.181, 0.076], [7.041, 3.143, 2.411], [1.113, 9.789, 1.372], [10.357, 3.755, 5.627], [10.921, 5.012, 0.747], [6.331, 10.197, 9.915], [3.374, 10.305, 2.67], [5.832, 1.243, 6.644], [4.313, 8.111, 3.951], [8.368, 5.751, 2.24], [3.751, 5.655, 0.292], [7.673, 1.036, 4.9], [1.313, 3.378, 10.075], [10.959, 8.585, 3.032], [9.374, 10.144, 4.467], [10.318, 0.113, 7.186], [5.745, 9.452, 2.331], [10.797, 6.546, 9.931], [4.273, 5.863, 5.16], [1.927, 7.043, 4.993], [8.916, 9.519, 9.499], [9.015, 5.141, 7.452], [5.868, 0.545, 0.773], [1.98, 1.169, 2.99], [5.585, 9.882, 6.765], [9.773, 1.528, 3.34], [7.822, 3.116, 6.395], [6.135, 7.682, 5.951], [4.495, 3.429, 2.317], [8.93, 2.894, 0.174], [4.478, 1.378, 9.672], [7.099, 8.393, 8.047], [5.456, 1.034, 3.2], [8.166, 6.122, 9.793], [2.558, 10.929, 10.894], [4.705, 7.928, 7.833], [2.947, 7.821, 9.802], [3.664, 8.103, 1.325], [0.38, 6.403, 7.151], [3.615, 3.4, 8.725], [9.878, 9.118, 0.96], [3.373, 10.131, 8.526], [5.49, 3.489, 10.232], [1.124, 3.321, 7.479], [5.786, 3.027, 4.726], [10.944, 8.545, 5.745], [2.11, 1.274, 8.614], [7.451, 1.265, 10.202], [2.084, 8.429, 7.281], [9.519, 0.605, 0.097], [2.036, 4.505, 5.379]], "Si": [[1.129, 7.48, 6.283], [5.663, 2.659, 3.132], [4.226, 8.944, 2.571], [2.762, 5.709, 4.553], [3.34, 8.48, 8.399], [2.067, 2.939, 8.743], [6.766, 2.141, 5.658], [8.879, 4.299, 6.1], [9.884, 10.117, 10.683], [8.021, 6.284, 3.702], [3.209, 0.405, 9.493], [3.013, 7.083, 0.263], [8.701, 0.458, 3.788], [6.212, 10.987, 2.24], [7.429, 9.786, 8.804], [10.025, 8.694, 4.349], [0.92, 3.494, 5.869], [5.279, 7.068, 4.742]]}}, "run_times": ["melt and quench on the learned potential PET-MAD-S 1.6 (with VASP's single points, to correct its pressure), 6 runs (99 to 102 atoms): 5,632 to 7,061 s each on 4 vCPUs (AMD EPYC).", "r²SCAN+rVV10 relaxation in VASP, 6 runs (99 to 102 atoms): 254 to 2,240 s each on 16 vCPUs (AMD EPYC, Intel Xeon).", "r²SCAN response to a field in VASP, 4 runs (99 to 102 atoms): 885 to 1,916 s each on 16 vCPUs (AMD EPYC, Intel Xeon).", "r²SCAN+rVV10 force constants in VASP, 4 runs (99 to 102 atoms): 544 to 781 s each on 16 vCPUs (AMD EPYC, Intel Xeon).", "r²SCAN+rVV10 elastic constants in VASP, 6 runs (99 to 102 atoms): 915 to 1,192 s each on 16 vCPUs (AMD EPYC, Intel Xeon).", "HSE06 levels in VASP, 4 runs (99 to 102 atoms): 130 to 228 s each on 16 vCPUs (AMD EPYC, Intel Xeon).", "r²SCAN optical spectrum in VASP, 4 runs (99 to 102 atoms): 359 to 1,158 s each on 16 vCPUs (AMD EPYC)."]}